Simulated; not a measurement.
{"formula": "ScPd2Ga2Sn", "space_group": "P-3m1", "property": "plasma frequency and Fermi velocity", "method": {"name": "r²SCAN", "program": "The DFT code and BoltzTraP2 26.3.1", "known_error": "In our tests on 28 metals, its plasma frequencies missed the measured ones by 13% in the median and were mostly too high, most of all in the magnets Fe and FeSn, at 1.7 and 2.6 times the measured."}, "notes": ["BoltzTraP2 interpolated the bands from 231 irreducible k-points. The sums over the Fermi surface are at 300 K, without spin–orbit coupling. The plasma frequency is Drude's, unscreened. All electrons are taken to have one mean free path λ, which isn't calculated. Correlations that make electrons heavier are left out.", "The remaining notes are on the crystal's structure and ground state.", "r²SCAN puts grey tin, the reference for Sn, about 0.1 eV per atom too far below white tin, the metal (against the real difference in Mehl et al., arXiv:2010.07168). So a metal's formation energy can be about 0.1 eV too high for each Sn atom, as our fit to measured intermetallics also finds, with a wide scatter. That changes its energy above the hull only where elemental Sn is a competing phase."], "values": {"plasma_frequency_eV": 5.53, "rms_fermi_velocity_1e5_m_per_s": 6.77, "resistivity_times_mean_free_path_1e-16_ohm_m2": 11.7, "lowest_plasma_frequency_eV": 5.05, "highest_plasma_frequency_eV": 6.37, "resistivity_times_mean_free_path_along_best_axis_1e-16_ohm_m2": 9.24, "resistivity_times_mean_free_path_along_worst_axis_1e-16_ohm_m2": 13.5}, "structure": {"cell": {"a": 4.452, "c": 6.113}, "sites": [["Sc", "1a", 0, 0, 0], ["Pd", "2d", "1/3", "2/3", 0.2494], ["Ga", "2d", "1/3", "2/3", 0.7986], ["Sn", "1b", 0, 0, 0.5]], "relaxed_in": "r²SCAN", "starting_structure": "a calculated one from the Alexandria database"}, "ground_state": {"method": "r²SCAN", "program": "dft", "energy_above_hull_meV_per_atom": 117, "magnetic_order": "none"}, "notes_on_the_results": {"notes": ["The plasma frequency is 5.05 eV in the ab plane and 6.37 along c, with a root mean square of 5.53. On their own k-mesh, these sums have 0.45 states per eV and atom at the Fermi level.", "The resistivity times λ is 13.5 × 10⁻¹⁶ Ω m² in the ab plane and 9.24 along c, with a harmonic mean of 11.7."]}, "run_times": {"this_property": ["r²SCAN single point with band energies, 2 runs (6 atoms, 525 k-points): 19 s (bands at 98 k-points) and 19 s (bands at 231 k-points) on 4 vCPUs (Intel Xeon).", "r²SCAN single point with band energies (6 atoms, 525 k-points, bands at 320 k-points): 13 s on 16 vCPUs (Intel Xeon).", "BoltzTraP2, band interpolation and Boltzmann transport, 2 runs (6 atoms, 5 bands): 7 s (98 irreducible k-points) and 7 s (231 irreducible k-points) on 4 vCPUs (AMD EPYC).", "Together these used 6.9 vCPU-minutes."]}}